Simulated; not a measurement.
{"title": "On NiCl₂(10-14) with one added NiCl₂ unit, one Ni atom takes 2 PEt₃", "sort": "ligand addition", "process": "A model of a step in thermal atomic layer etching. Materials and reagents are varied systematically, so this pair needn't be a known or workable etch.", "surface": "NiCl₂(10-14) with one added NiCl₂ unit. The reacting atom is the added Ni. As prepared it has 4 Cl as neighbours, of which 1 Cl is terminal. But the starting surface here is a rebuilt form that a search found, 0.07 eV below the prepared one in r²SCAN+rVV10, in which the Ni atom has moved 2.9 Å and has 4 Cl as neighbours.", "notation": "Each energy is that of its equation's right side less the left, so it's negative where energy is released. What isn't in square brackets is a gas. PEt₃ is triethylphosphine.", "series": [{"series": "On chlorides, heavier halides and chlorinated surfaces, a metal atom takes 2 PEt₃", "what_changes": "the surface", "here": "NiCl₂(10-14) with one added NiCl₂ unit"}, {"series": "On NiCl₂(10-14) with one added NiCl₂ unit, one Ni atom takes 2 of a neutral base", "what_changes": "the ligand", "here": "PEt₃"}, {"series": "On NiCl₂(10-14) with one added NiCl₂ unit, one Ni atom takes one PEt₃ after another", "what_changes": "their number", "here": 2}], "method": {"slab": "The slab was cut from the crystal, at r²SCAN+rVV10's lattice, as a stoichiometric and nonpolar one whose ending the learned potential PET-MAD chose. Both its sides were relaxed in r²SCAN+rVV10 before its lowest atoms were held. One formula unit was then put on top, in the lowest place that the potential found, as a model of a rough surface. Its ions start in high spin, all parallel. The searches for lower electronic states keep that order, and no Hubbard U is used. For this record DFT relaxed all but the 18 held atoms of the slab's 75 (Ni₂₅Cl₅₀), in a periodic cell of 12.48 by 12.48 Å at 112° (1.44 nm²) that is 30 Å high.", "dft": "Plane-wave PAW DFT in our DFT code, with a cutoff of 570 eV (around which the plane waves fade out), the Γ point alone, Gaussian smearing of 0.02 eV and a dipole correction. Each gas is one molecule in a box, at the same cutoff. Structures were converged on r²SCAN+rVV10's own forces, to 0.03 eV/Å unless a doubt says otherwise, by our optimiser, in which a learned potential only chooses the next point. Each energy is then a single point with a search for lower electronic states, magnetic ones included. The values in HSE06-D3(BJ), rev-vdW-DF2, RPBE and ωB97M-V are such single points on r²SCAN+rVV10's structures, and not those methods' own minima or saddles. RPBE has no dispersion term, so can put a state that dispersion binds, as it does a large adsorbed molecule, far too high.", "search": "Each changed surface was searched with the potential PET-MAD-S 1.6, learned from r²SCAN without spin, with D3(BJ) added, in 480 to 624 relaxations from random starts, short hot dynamics, ligands placed anew and hops of anions. That potential was shown Mg in place of Ni, and Zn for the reacting atom, and in a second search Ni itself there, for low spin. The lowest forms were then annealed and ranked again by a second learned potential, for further starts. Only forms in which every ligand is whole and bonded to the reacting atom, and no other metal atom has moved by over 1.6 Å, were counted. Those counts include a deeper search, from new starts and with more moves of anions, for the surface with 2 PEt₃ on its Ni atom and the surface without its Ni atom and 2 Cl. The vacancy was also searched without the limit on moves, which gained 0.1 eV at most. More starts were then made from these states' forms and their relatives' (with other ligands, or more or fewer, on this slab or a like one), and most were first relaxed and ranked with a second learned potential. Such a start led DFT to the given form of [the starting surface]. This record's counts and times leave out that ranking, and the starts that weren't kept. Molecules' shapes and spins were searched with the learned potential OrbMol-v2. DFT relaxed the lowest one or few of each, and its own lowest is given. A lower form may exist.", "crystal": "The bulk crystal is NiCl₂ in the space group R-3m, relaxed in r²SCAN+rVV10, with a 7×7×7 mesh of k-points. It starts as a ferromagnet, and its largest moment in μB ends at 1.7 in HSE06-D3(BJ), 1.5 in RPBE, 1.4 in rev-vdW-DF2, 1.6 in r²SCAN+rVV10 and 1.7 in ωB97M-V."}, "known_errors": ["This sort of step hasn't been checked against measurements on surfaces.", "A search with twice the effort and another seed led DFT to a form of one of the changed surfaces over 0.1 eV lower in 11 of 46 repeated cases (by up to 1.33 eV). Those repeats were made without any deeper search. On halides, slabs with 1.5 to 2.1 times the atoms changed 12 cases' energies by 0.076 eV on average (2.1% of their mean size), and by at most 0.22. VASP, on the same structures and where it found the same total moments, changed 26 cases' energies by 0.035 eV on average (1.3% of their mean size), and by at most 0.18. A finer k-mesh changed 24 cases' energies by 0.007 eV on average (0.2% of their mean size), and by at most 0.08.", "With two or more ligands on the atom, one search alone can miss a far lower form. ", "Molecules and crystals passed our check of the changes between like cases, against measured or tabulated enthalpies, which include the vibrations that these energies lack. r²SCAN+rVV10's mean errors, with their shares of the enthalpies' mean size, were 0.17 eV (5%) for 19 sublimations of halides, 0.10 eV (9%) for 13 gaseous dimers and adducts, 0.31 eV (33%) for 9 gas reactions that each exchange two to four F for Cl (half of it from InF₃ alone) and 0.33 eV (35%) for 4 reactions that form gaseous acetylacetonates. In the first two groups its values mostly lie above the enthalpies. On r²SCAN+rVV10's structures the four shares were 4, 8, 50 and 52% in HSE06-D3(BJ); 11, 10, 39 and 46% in rev-vdW-DF2; 43, 42, 41 and 53% in RPBE; 4, 5, 35 and 24% in ωB97M-V.", "Energies are electronic ones, extrapolated to no smearing, with no zero-point, thermal or entropy terms and no spin–orbit coupling. They hold for this slab and coverage, and the slab's size wasn't varied for this case.", "These are differences between minima. No barrier was calculated, nor any decomposition of the ligands, and each gas is the one written molecule, though some would condense or form larger ones."], "values": [{"quantity": "energy to take up the last ligand", "definition": "[the surface with 1 PEt₃ on its Ni atom] + PEt₃ → [the surface with 2 PEt₃ on its Ni atom]", "eV": {"r²SCAN+rVV10": -1.41, "HSE06-D3(BJ)": -1.22, "rev-vdW-DF2": -1.91, "RPBE": -0.16}, "agreement": "The 3 methods with dispersion agree on the sign, and span 0.69 eV, or 49% of r²SCAN+rVV10's value. RPBE, without dispersion, has the same sign as r²SCAN+rVV10."}, {"quantity": "energy for the atom to leave with its ligands", "definition": "[the surface with 2 PEt₃ on its Ni atom] → [the surface without its Ni atom and 2 Cl] + NiCl₂(PEt₃)₂", "eV": {"r²SCAN+rVV10": 1.94, "HSE06-D3(BJ)": 1.97, "rev-vdW-DF2": 1.76, "RPBE": -0.73}, "agreement": "The 3 methods with dispersion agree on the sign, and span 0.21 eV, or 11% of r²SCAN+rVV10's value. RPBE, without dispersion, has the opposite sign to r²SCAN+rVV10."}, {"quantity": "energy for the atom to leave as its plain halide", "definition": "[the starting surface] → [the surface without its Ni atom and 2 Cl] + NiCl₂", "eV": {"r²SCAN+rVV10": 1.54, "HSE06-D3(BJ)": 1.44, "rev-vdW-DF2": 1.03, "ωB97M-V": 1.49}}, {"quantity": "energy of the whole removal from this site", "definition": "[the starting surface] + 2 PEt₃ → [the surface without its Ni atom and 2 Cl] + NiCl₂(PEt₃)₂", "eV": {"r²SCAN+rVV10": -2.0, "HSE06-D3(BJ)": -1.77, "rev-vdW-DF2": -2.59, "RPBE": -2.18, "ωB97M-V": -1.61}, "agreement": "The 4 methods with dispersion agree on the sign, and span 0.98 eV, or 49% of r²SCAN+rVV10's value. RPBE, without dispersion, has the same sign as r²SCAN+rVV10."}, {"quantity": "energy of the whole removal from the bulk crystal", "definition": "[one Ni atom's share of the bulk crystal] + 2 PEt₃ → NiCl₂(PEt₃)₂", "eV": {"r²SCAN+rVV10": -0.92, "HSE06-D3(BJ)": -0.65, "rev-vdW-DF2": -1.59, "RPBE": -1.42, "ωB97M-V": -0.49}, "agreement": "The 4 methods with dispersion agree on the sign, and span 1.10 eV, or 120% of r²SCAN+rVV10's value. RPBE, without dispersion, has the same sign as r²SCAN+rVV10."}], "notes": ["For the surface with 1 PEt₃ on its Ni atom, a form whose total moment is 2 μB smaller lies only 0.27 eV higher in r²SCAN+rVV10. The other methods didn't calculate it.", "For the surface with 2 PEt₃ on its Ni atom, a form whose total moment is 2 μB larger lies only 0.01 eV higher in r²SCAN+rVV10. The other methods didn't calculate it.", "With 2 PEt₃, the Ni atom has moved 3.5 Å from its place in the rebuilt surface.", "For NiCl₂(PEt₃)₂, a form whose total moment is 2 μB larger lies only 0.19 eV higher in r²SCAN+rVV10. The other methods didn't calculate it.", "In rev-vdW-DF2 a slab has next to no gap where r²SCAN+rVV10 gives it one, so those values are less sure.", "HSE06-D3(BJ)'s values are less sure, since the program warned of the surface with 1 PEt₃ on its Ni atom (dispersion reference change).", "RPBE's values are less sure, since the program warned of the starting surface (lower energy magnetic state)."], "states": {"about": "All of these are r²SCAN+rVV10's, unless a key names another method. An atom's number is its place in the cell, and a bonded neighbour is any atom within about 1.3 times the sum of the covalent radii. Atoms' moments are Hirshfeld's. A slab's gap and edges are those of the whole thin slab at its k-points, surface states and underside included, so they aren't the material's own. Where a molecule has no bound empty level, its LUMO is a state of its box. The dipole is the whole cell's, and is positive where its positive end is on top. Numbers differ from state to state. Positions are those of the reacting atom, its ligands and their bonded neighbours, or of the atoms around a vacancy, with the vacuum along +z.", "each": [{"state": "the starting surface", "formula": "Ni₂₅Cl₅₀", "other_starts_relaxed_by_dft_lie_higher_by_eV": [0.07], "bonded_neighbours_Å": {"Ni73": "Cl74 2.17, Cl75 2.17, Cl66 2.31, Cl57 2.39"}, "bonds_that_tie_it_to_the_surface_Å": {"Ni73": [2.17, 2.17, 2.31, 2.39]}, "bader_charges_e": {"Ni73": 1.08}, "moments_muB": {"cell": 50.0, "Ni73": 1.66, "sizes on the other Ni": "1.59 to 1.62"}, "gap_eV": {"r²SCAN+rVV10": 1.29, "HSE06-D3(BJ)": 3.14}, "band_edges_from_the_vacuum_eV": {"r²SCAN+rVV10": {"highest_filled": -6.88, "lowest_empty": -5.59}, "HSE06-D3(BJ)": {"highest_filled": -7.68, "lowest_empty": -4.53}}, "dipole_e_Å": -0.1, "positions_Å": "Cl57 4.58 16.04 13.82; Cl66 2.78 13.38 14.08; Ni73 3.72 14.78 15.66; Cl74 5.49 13.60 16.13; Cl75 1.97 15.98 16.12"}, {"state": "the surface with 1 PEt₃ on its Ni atom", "formula": "Ni₂₅PC₆H₁₅Cl₅₀", "other_starts_relaxed_by_dft_lie_higher_by_eV": [0.0, 0.05, 0.1, 0.27, 0.34, 0.48], "bonded_neighbours_Å": {"Ni73": "Cl74 2.21, Cl75 2.22, Cl66 2.32, P76 2.23"}, "bonds_that_tie_it_to_the_surface_Å": {"Ni73": [2.21, 2.22, 2.32]}, "ligands'_bonds_to_metal_atoms_Å": ["PEt₃: P76–Ni73 2.23"], "rise_from_its_starting_place_Å": 0.43, "bader_charges_e": {"Ni73": 0.9, "P76": 1.74, "sum over the ligands": 0.38}, "moments_muB": {"cell": 50.0, "Ni73": 1.56, "sizes on the other Ni": "1.59 to 1.62"}, "gap_eV": {"r²SCAN+rVV10": 1.63, "HSE06-D3(BJ)": 3.48}, "dipole_e_Å": 0.82}, {"state": "the surface with 2 PEt₃ on its Ni atom", "formula": "Ni₂₅P₂C₁₂H₃₀Cl₅₀", "other_starts_relaxed_by_dft_lie_higher_by_eV": [0.01, 0.05, 0.06, 0.07, 0.15, 0.16], "bonded_neighbours_Å": {"Ni73": "Cl74 2.14, Cl75 2.14, P98 2.24, P76 2.26"}, "bonds_that_tie_it_to_the_surface_Å": {"Ni73": [2.14, 2.14]}, "ligands'_bonds_to_metal_atoms_Å": ["PEt₃: P76–Ni73 2.26", "PEt₃: P98–Ni73 2.24"], "rise_from_its_starting_place_Å": 0.81, "bader_charges_e": {"Ni73": 0.57, "P76": 1.72, "P98": 1.72, "sum over the ligands": 0.71}, "moments_muB": {"cell": 48.0, "Ni73": 0.03, "sizes on the other Ni": "1.59 to 1.62"}, "gap_eV": {"r²SCAN+rVV10": 0.91, "HSE06-D3(BJ)": 2.89}, "band_edges_from_the_vacuum_eV": {"r²SCAN+rVV10": {"highest_filled": -4.68, "lowest_empty": -3.77}, "HSE06-D3(BJ)": {"highest_filled": -5.62, "lowest_empty": -2.73}}, "dipole_e_Å": 1.14, "positions_Å": "Ni73 6.44 12.67 16.48; Cl74 4.69 13.84 16.13; Cl75 8.20 11.51 16.12; P76 5.24 10.80 16.87; C77 3.48 10.78 16.35; C78 2.61 9.69 16.96; C79 5.89 9.17 16.31; C80 6.89 8.47 17.23; C81 5.17 10.65 18.70; C82 4.50 11.85 19.37; H83 3.07 11.77 16.57; H84 3.50 10.71 15.26; H85 2.51 9.79 18.04; H86 1.61 9.74 16.53; H87 3.00 8.69 16.75; H88 5.02 8.53 16.14; H89 6.34 9.34 15.33; H90 7.26 7.57 16.73; H91 6.43 8.17 18.17; H92 7.75 9.11 17.44; H93 4.65 9.72 18.96; H94 6.20 10.54 19.05; H95 3.46 11.96 19.04; H96 4.49 11.74 20.45; H97 5.01 12.78 19.11; P98 7.62 14.53 16.91; C99 7.60 14.65 18.74; C100 8.23 13.43 19.42; C101 9.40 14.55 16.47; C102 10.23 15.63 17.16; C103 7.00 16.16 16.33; C104 5.99 16.88 17.22; H105 6.55 14.75 19.04; H106 8.10 15.57 19.04; H107 9.28 13.32 19.15; H108 8.17 13.52 20.51; H109 7.72 12.51 19.13; H110 9.80 13.56 16.67; H111 9.43 14.68 15.38; H112 9.83 16.63 17.00; H113 11.25 15.61 16.76; H114 10.30 15.46 18.24; H115 7.87 16.79 16.17; H116 6.57 15.99 15.34; H117 5.11 16.26 17.42; H118 6.43 17.17 18.18; H119 5.66 17.79 16.72"}, {"state": "PEt₃", "formula": "PC₆H₁₅", "other_starts_relaxed_by_dft_lie_higher_by_eV": [0.1], "bader_charges_e": {"P1": 1.51}}, {"state": "the surface without its Ni atom and 2 Cl", "formula": "Ni₂₄Cl₄₈", "other_starts_relaxed_by_dft_lie_higher_by_eV": [0.0], "bonded_neighbours_Å": {"Cl57": "Ni16 2.41, Ni22 2.41, Ni23 2.41", "Cl65": "Ni22 2.30, Ni23 2.30", "Ni22": "Cl64 2.30, Cl65 2.30, Cl46 2.32, Cl55 2.41, Cl57 2.41", "Ni23": "Cl60 2.30, Cl65 2.30, Cl48 2.32, Cl72 2.41, Cl57 2.41", "Cl72": "Ni19 2.41, Ni23 2.41, Ni24 2.41", "Ni24": "Cl60 2.30, Cl61 2.30, Cl58 2.32, Cl72 2.41, Cl59 2.41", "Ni19": "Cl53 2.38, Cl50 2.39, Cl51 2.39, Cl58 2.39, Cl48 2.39, Cl72 2.41"}, "moments_muB": {"cell": 48.0, "sizes on the other Ni": "1.59 to 1.62"}, "gap_eV": {"r²SCAN+rVV10": 1.77, "HSE06-D3(BJ)": 3.66}, "dipole_e_Å": -0.01, "positions_Å": "Ni19 12.09 2.51 11.15; Ni22 6.80 3.92 13.48; Ni23 9.66 1.99 13.48; Ni24 12.52 0.06 13.48; Cl57 9.17 4.35 13.55; Cl65 7.41 1.73 13.86; Cl72 12.03 2.42 13.55"}, {"state": "NiCl₂(PEt₃)₂", "formula": "NiP₂C₁₂H₃₀Cl₂", "other_starts_relaxed_by_dft_lie_higher_by_eV": [0.06, 0.19, 0.23], "bonded_neighbours_Å": {"Ni1": "Cl3 2.16, Cl2 2.16, P4 2.20, P26 2.20"}, "bader_charges_e": {"Ni1": 0.54, "Cl2": -0.6, "Cl3": -0.6, "P4": 1.77, "P26": 1.77}, "homo_lumo_gap_eV": {"r²SCAN+rVV10": 2.2, "HSE06-D3(BJ)": 4.27}, "positions_Å": "Ni1 10.23 10.17 10.47; Cl2 9.98 8.12 9.86; Cl3 10.22 12.25 11.03; P4 9.85 9.72 12.58; C5 9.78 7.96 13.11; C6 11.13 7.25 13.12; C7 8.22 10.36 13.12; C8 7.06 9.75 12.34; C9 11.03 10.50 13.75; C10 12.47 10.52 13.26; H11 9.33 7.94 14.11; H12 9.10 7.46 12.42; H13 11.80 7.66 13.87; H14 11.61 7.32 12.14; H15 10.99 6.19 13.34; H16 8.12 10.17 14.20; H17 8.27 11.44 12.97; H18 6.12 10.20 12.64; H19 6.99 8.68 12.49; H20 7.19 9.92 11.27; H21 10.94 9.99 14.71; H22 10.67 11.53 13.89; H23 13.12 10.99 14.00; H24 12.54 11.10 12.33; H25 12.85 9.52 13.06; P26 10.67 10.62 8.36; C27 11.13 12.33 7.90; C28 12.52 12.76 8.36; C29 11.98 9.57 7.62; C30 13.15 9.28 8.56; C31 9.22 10.30 7.29; C32 8.01 11.15 7.67; H33 11.04 12.41 6.81; H34 10.38 12.99 8.34; H35 13.30 12.20 7.85; H36 12.68 13.82 8.14; H37 12.63 12.62 9.43; H38 11.49 8.64 7.34; H39 12.32 10.06 6.70; H40 13.63 10.19 8.90; H41 12.79 8.74 9.44; H42 13.90 8.67 8.06; H43 9.51 10.46 6.25; H44 8.99 9.24 7.41; H45 8.20 12.21 7.54; H46 7.74 10.99 8.72; H47 7.15 10.89 7.05"}, {"state": "NiCl₂", "formula": "NiCl₂", "bonded_neighbours_Å": {"Ni1": "Cl3 2.04, Cl2 2.04"}, "bader_charges_e": {"Ni1": 0.99, "Cl3": -0.49}, "moments_muB": {"molecule": 2.0, "Ni1": 1.55, "Cl2": 0.22, "Cl3": 0.22}}]}, "run_times": ["r²SCAN+rVV10 relaxation in our DFT code, with the learned potential PET-MAD choosing the steps, 19 runs (72 to 119 atoms): 136 to 1,092 s each on 16 vCPUs (AMD EPYC, Intel Xeon, Intel Xeon 6975P-C).", "r²SCAN+rVV10 single point in our DFT code, with a search for lower electronic states, 19 runs (72 to 119 atoms): 109 to 741 s each on 16 vCPUs (AMD EPYC, AMD EPYC 9755, Intel Xeon, Intel Xeon 6975P-C).", "search for low forms with the learned potential PET-MAD and D3(BJ), 9 runs (72 to 119 atoms): 688 to 2,168 s each on 16 vCPUs (AMD EPYC, Intel Xeon).", "search for low forms with the learned potential PET-MAD and D3(BJ) (75 atoms): 799 s on 32 vCPUs (AMD EPYC).", "rev-vdW-DF2 single point in our DFT code, with a search for lower electronic states, 4 runs (72 to 119 atoms): 93 to 314 s each on 16 vCPUs (AMD EPYC, AMD EPYC 9755).", "RPBE single point in our DFT code, with a search for lower electronic states, 4 runs (72 to 119 atoms): 63 to 159 s each on 16 vCPUs (AMD EPYC, AMD EPYC 9755, Intel Xeon).", "HSE06-D3(BJ) single point in our DFT code, with a search for lower electronic states, 3 runs (75 to 119 atoms): 23 to 45 s each on one H100.", "ωB97M-V single point in our DFT code, with a search for lower electronic states, 2 runs (75 to 97 atoms): 65 to 84 s each on one H100.", "anneals by molecular dynamics, and relaxations with a learned potential, and not DFT, 4 runs (72 to 119 atoms): 84 to 184 s each on one shared H100.", "search for a molecule's low forms with the learned potential OrbMol-v2, 3 runs (3 to 47 atoms): 17 to 331 s each on 8 vCPUs (AMD EPYC, Intel Xeon).", "r²SCAN+rVV10 relaxation of a molecule in our DFT code, with the learned potential OrbMol-v2 choosing the steps, 7 runs (3 to 47 atoms): 30 to 1,064 s each on 16 vCPUs (AMD EPYC, Intel Xeon).", "r²SCAN+rVV10 single point of a molecule in our DFT code, with a search for lower electronic states, 3 runs (3 to 22 atoms): 62 to 88 s each on 8 vCPUs (AMD EPYC).", "rev-vdW-DF2 single point of a molecule in our DFT code, with a search for lower electronic states, 2 runs (3 to 22 atoms): 40 to 54 s each on 8 vCPUs (AMD EPYC).", "RPBE single point of a molecule in our DFT code, with a search for lower electronic states, 2 runs (3 to 22 atoms): 18 to 25 s each on 8 vCPUs (AMD EPYC).", "HSE06-D3(BJ) single point of a molecule in our DFT code, with a search for lower electronic states, 2 runs (3 to 22 atoms): 13 to 15 s each on one H200.", "ωB97M-V single point of a molecule in our DFT code, with a search for lower electronic states, 2 runs (3 to 22 atoms): 21 to 22 s each on one H200.", "HSE06-D3(BJ) single point in our DFT code, with a search for lower electronic states (72 atoms): 20 s on one H200.", "ωB97M-V single point in our DFT code, with a search for lower electronic states (72 atoms): 67 s on one H200.", "r²SCAN+rVV10 single point of a molecule in our DFT code, with a search for lower electronic states, 4 runs (47 atoms): 227 to 364 s each on 16 vCPUs (Intel Xeon).", "rev-vdW-DF2 single point of a molecule in our DFT code, with a search for lower electronic states (47 atoms): 51 s on 16 vCPUs (AMD EPYC).", "RPBE single point of a molecule in our DFT code, with a search for lower electronic states (47 atoms): 87 s on 16 vCPUs (Intel Xeon).", "HSE06-D3(BJ) single point of a molecule in our DFT code, with a search for lower electronic states (47 atoms): 708 s on 16 vCPUs (AMD EPYC 9755).", "a run of our DFT code that needed more memory (47 atoms): 559 s on 16 vCPUs (AMD EPYC).", "ωB97M-V single point of a molecule in our DFT code, with a search for lower electronic states (47 atoms): 682 s on 32 vCPUs (AMD EPYC).", "r²SCAN+rVV10 single point of the bulk crystal in our DFT code, with a search for lower electronic states (3 atoms): 4 s on 16 vCPUs (AMD EPYC).", "rev-vdW-DF2 single point of the bulk crystal in our DFT code, with a search for lower electronic states (3 atoms): 5 s on 16 vCPUs (AMD EPYC).", "RPBE single point of the bulk crystal in our DFT code, with a search for lower electronic states (3 atoms): 4 s on 16 vCPUs (AMD EPYC).", "HSE06-D3(BJ) single point of the bulk crystal in our DFT code, with a search for lower electronic states (3 atoms): 46 s on 16 vCPUs (AMD EPYC).", "ωB97M-V single point of the bulk crystal in our DFT code, with a search for lower electronic states (3 atoms): 14 s on one H200."]}